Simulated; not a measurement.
{"formula": "SrMnO4", "space_group": "P2_1/c", "property": "relaxed structure and formation energy", "method": {"name": "r²SCAN+U (U = 1.7 eV on Mn)", "program": "dft", "known_error": "On oxides and halides with a U in our tests, it missed measured formation enthalpies by 0.03 eV per atom and volumes by 1% on average. Its competing phases and elements may have used any of our builds. Put on one zero, their energies agreed within 0.13 meV per atom in nine of ten, but about one magnetic run in fifty ended in another state."}, "notes": ["A learned potential took the relaxation's first steps, and DFT finished it. No distortion of lower symmetry was looked for, except any that an order of spins or orbitals brings, so the crystal may be unstable against one.", "The hull is built from a list of measured and predicted phases of these elements, in the same method. Most of those were relaxed by a learned potential and then loosely by DFT, which in a few left the potential's cell as it was.", "The energies of the metals with a U, and of O₂, F₂ and Cl₂, each have a shift that is fitted to measured formation enthalpies.", "A label such as O1 counts that element's sites, in the structure's order.", "The formation energy is relative to fcc Sr (ferromagnetic in r²SCAN, unlike the real metal; the moments lower that metal by about 8 meV per Sr atom), Mn's fitted energy and O₂'s fitted energy.", "Our list of phases has no other structure of this formula, so none was compared.", "In our tests on oxides, the gap in r²SCAN with a U missed measured ones by 0.5 eV on average, and was about as often too wide as too narrow.", "r²SCAN+U can choose the wrong magnetic order, or give one to a crystal that really has none."], "caution": "Some of these results are doubtful; see the notes after them.", "values": {"formation_energy_eV_per_atom": -2.015, "energy_above_hull_meV_per_atom": 110, "band_gap_eV": 0.25, "gap_is_direct": true, "least_direct_gap_eV": 0.25, "density_g_per_cm3": 4.02, "volume_Å3_per_atom": 14.24, "magnetic_order": "ferromagnetic", "kind_of_order_is_decided_in_this_method": false, "net_moment_μB_per_formula_unit": 1.0, "dimensions_of_bonding": 3, "is_polar": false, "nearest_neighbours_Å": {"Mn–O": 1.63, "Sr–O": 2.57}, "neighbours": {"Sr": "9 O at 2.57 to 2.90 Å [1 more O at 3.26 Å]", "Mn": "4 O (2 at 1.63, 1 at 1.64 and 1 at 1.65 Å) [MnO₄ tetrahedron, angles 105 to 113°]", "O1": "1 Mn at 1.65 Å and 3 Sr (1 at 2.63, 1 at 2.71 and 1 at 2.90 Å)", "O2": "1 Mn at 1.64 Å and 2 Sr at 2.57 and 2.62 Å", "O3": "1 Mn at 1.63 Å and 2 Sr at 2.59 and 2.75 Å", "O4": "1 Mn at 1.63 Å and 2 Sr at 2.58 and 2.62 Å"}, "shortest_distances_of_other_pairs_Å": {"Sr–Mn": 3.34}, "lowest_mixture_of_other_formulas": [{"formula": "SrMnO3", "space_group": "C222_1", "share_of_atoms": 0.833, "formation_energy_eV_per_atom": -2.551, "structure_is_from": "the Materials Project"}, {"formula": "O2", "share_of_atoms": 0.167}], "energy_above_that_mixture_meV_per_atom": 110}, "structure": {"cell": {"a": 6.722, "b": 7.374, "c": 8.569, "beta": 126.45}, "sites": [["Sr", "4e", 0.1721, 0.1577, 0.2729], ["Mn", "4e", 0.3101, 0.6651, 0.1975], ["O", "4e", 0.1143, 0.664, 0.6195], ["O", "4e", 0.2042, -0.0041, 0.7618], ["O", "4e", 0.3268, 0.6038, 0.0225], ["O", "4e", 0.4085, 0.2187, 0.1215]], "relaxed_in": "r²SCAN+U (U = 1.7 eV on Mn)", "before_relaxation": {"source": "a guess, made by putting other elements into another crystal's structure, and relaxing or resizing it with learned potentials", "space_group": "P2_1/c", "cell": {"a": 6.753, "b": 7.409, "c": 8.618, "beta": 126.56}, "sites": [["Sr", "4e", 0.1721, 0.1548, 0.272], ["Mn", "4e", 0.3081, 0.6614, 0.1959], ["O", "4e", 0.1157, 0.6654, 0.6191], ["O", "4e", 0.1899, 0.0019, 0.7464], ["O", "4e", 0.3322, 0.6035, 0.0238], ["O", "4e", 0.4123, 0.212, 0.118]]}}, "notes_on_the_results": {"notes": ["Through its 9 O, Sr shares edges with 6 Sr and 2 Mn, and corners with 5 Mn. Through its 4 O, Mn shares edges with 2 Sr, and corners with 5 Sr.", "The magnetic order is undecided, since the lowest states are too close to rank with confidence.", "The gap depends on the order: in r²SCAN+U and on the same k-points, another state, with opposed spins and no net moment, has a gap that is 0.25 eV wider.", "Occupations of the d shells' natural orbitals, out of 1 for each spin, with U = 1.7 eV on Mn: Mn, majority 0.98, 0.56, 0.52, 0.51, 0.48 and minority 0.45 × 2, 0.44, 0.41, 0.33.", "The electrons with a U may settle in several states, and this is the lowest that a search found in this cell.", "The band gap is direct, at a point near k = (0.5, 0.32, 0). Both edges of the gap belong to the majority spin. The conduction bands are as low at a point near k = (0.35, 0.3, 0.07), to within 0.01 eV. Here k is in the reciprocal axes of the conventional cell."]}, "run_times": {"relaxation_and_ground_state": ["The learned potential PET-OMat, first guess at the structure, which DFT may not use (24 atoms): 8 s on 4 vCPUs (AMD EPYC).", "r²SCAN+U single point, 28 runs (spin-polarised): from 10 s (24 atoms, 36 k-points) to 58 s (48 atoms, 64 k-points) on 16 vCPUs (AMD EPYC), summing to 12 min.", "r²SCAN+U single point, 3 runs (24 atoms, light settings): from 14 s (16 k-points, spin-polarised) to 23 s (60 k-points) on 4 vCPUs (AMD EPYC), summing to 58 s.", "r²SCAN+U search for the lowest filling of the orbitals, 2 runs (24 atoms, 8 k-points, spin-polarised, light settings): 20 s to 5.7 min each on 4 vCPUs (AMD EPYC).", "r²SCAN+U relaxation (24 atoms, 60 k-points, spin-polarised, 6 steps): 33 s on 16 vCPUs (AMD EPYC).", "r²SCAN+U single point with band energies, 3 runs (24 atoms, 128 k-points, spin-polarised): from 31 s (bands at 31 k-points) to 51 s (bands at 129 k-points) on 16 vCPUs (AMD EPYC), summing to 2.1 min.", "Together these used 4.4 vCPU-hours."]}}